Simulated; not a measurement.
{"formula": "CaFeCoB2", "space_group": "I-4m2", "property": "orbital make-up of the electronic states", "method": {"name": "r²SCAN, with Löwdin's projections of the states", "program": "our DFT code", "known_error": "In our tests on 61 crystals, our DFT code and VASP agreed within 0.05 eV on a centre and 1 point on a share nine times in ten, but another choice of orbitals often changes a share by 10 to 60% of itself, and typically moves a centre by 0.1 eV, or by 0.3 for an early metal's d and 0.7 for a metal's p."}, "notes": ["Our DFT code projects the states on free atoms' orbitals, made orthogonal by Löwdin's method, and our own script averages over energy, so counts and shares are approximate.", "A shell's centre is the mean energy of the middle 80% of its filled states, over all its element's atoms, and its marks are the means around their 10% and 90% points. Its count includes its share of the bonds, so a formally empty shell has one too.", "Energies are from the Fermi level, and states are counted down to −12 eV, or −17 for B 2p. A shell may have gaps between its marks, so its centre is a mean and needn't be a level. Weight in a distant band can pull a mark far out, and the centre too.", "Densities of states are of both spins, and are converged to about 5%, except beside narrow peaks and in dips. Those at the Fermi level are averaged over about 0.1 eV, so beside a steep edge they take in its tail.", "The rest of the states lies in shells that aren't named, such as most elements' outer s, or in no orbital, as between the atoms. Most metals' empty p shells aren't projected on, so their neighbours' counts and shares take in part of that weight.", "The empty d shell of Ca is projected on for the shares, and not for the counts.", "The d shell of Ca is wide enough to take in part of the neighbours' states, so its weight at the Fermi level can be too high.", "The remaining notes are on the crystal's structure and ground state.", "r²SCAN puts the magnetic metals Cr, Fe and Co too low in energy beside many of their compounds, so one that has been made can seem unstable, most of all where that element is among its competing phases.", "r²SCAN can give a metal moments that are too large, or that the real one lacks, and can choose the wrong order."], "caution": "The crystal's structure or ground state is in some doubt; see the notes after the results.", "structure": {"cell": {"a": 3.603, "c": 9.804}, "sites": [["Ca", "2a", 0, 0, 0], ["Fe", "2c", 0, 0.5, 0.25], ["Co", "2d", 0, 0.5, 0.75], ["B", "4e", 0, 0, 0.3268]], "relaxed_in": "r²SCAN", "starting_structure": "a calculated one from the Alexandria database"}, "values": {"filled_shells": {"Fe 3d": {"electrons_per_atom": 6.9, "centre_eV": -2.23, "lower_mark_eV": -4.7, "upper_mark_eV": -0.6}, "Co 3d": {"electrons_per_atom": 7.9, "centre_eV": -2.34, "lower_mark_eV": -4.5, "upper_mark_eV": -0.7}, "B 2p": {"electrons_per_atom": 2.7, "centre_eV": -3.26, "lower_mark_eV": -5.4, "upper_mark_eV": -1.6}}, "states_at_the_fermi_level_per_eV_per_atom": 0.43, "mean_states_per_eV_per_atom_in_ranges_from_the_fermi_level": {"−1.5 to 0 eV": 0.78, "−0.3 to 0 eV": 0.46, "0 to 0.3 eV": 0.5, "0 to 1.5 eV": 0.45}, "shares_at_the_fermi_level_percent": {"Fe 3d": 40, "Co 3d": 31, "B 2p": 14, "Ca 3d": 10, "the rest": 5}, "states_at_the_fermi_level_per_eV_per_atom_of_its_element": {"Ca 3d": 0.22, "Fe 3d": 0.88, "Co 3d": 0.67, "B 2p": 0.15}}, "ground_state": {"method": "r²SCAN", "program": "our DFT code", "energy_above_hull_meV_per_atom": 94, "magnetic_order": "antiferromagnetic"}, "notes_on_the_results": {"notes": ["Within 1.5 eV of the Fermi level the density of states, per eV and atom and averaged over about 0.1 eV, is highest (1.08) at −1.40 eV. Within 1.5 eV of the Fermi level it is lowest (0.21) at +0.55 eV.", "The remaining notes are on the crystal's structure and ground state.", "In its magnetic order, a distortion shifts atoms by up to 0.04 Å, which is averaged out in the structure that is given."]}, "run_times": {"this_property": ["Our DFT code, r²SCAN single point with density of states, 2 runs (20 atoms, 11×11×11 k-mesh, 19×19×19 k-mesh for the density of states, spin-polarised): 34 to 35 min each on 16 vCPUs (AMD EPYC).", "Of these, the runs added for the analysis of the shells (methods run: r²SCAN) used 9.4 vCPU-hours.", "Of these, the runs added for the analysis of the Fermi level (methods run: r²SCAN) used 9.0 vCPU-hours.", "A calculation may also rest on runs that weren't added for it."]}}